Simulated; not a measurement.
{"formula": "CsAs3O8", "space_group": "C2/c", "property": "phonon spectrum", "method": {"name": "harmonic phonons by finite displacements in r²SCAN", "program": "The DFT code for the forces and phonopy 4.13 for the interpolation, with our own scripts for the force constants and sums", "known_error": "In our tests of r²SCAN on insulators without moments, the highest optical frequency at Γ, without any longitudinal shift, was typically 1.3% from the measured one (91 crystals) and the entropy at 298 K 1.2% (62), with nine in ten within about 6 and 4%, but one soft polar mode was 30% too low."}, "notes": ["The force constants are from frozen waves at 6 distinct wavevectors, on a superlattice that is at least 14 Å across.", "The LO–TO splitting is from Born charges and ε∞ found by perturbation theory with r²SCAN.", "The optical frequencies at Γ are without the shift of the longitudinal modes.", "The sums over the modes are given whether or not the crystal survives to each temperature, and leave out anharmonicity and thermal expansion.", "An instability between the calculated wavevectors could be missed, as could a weak one to a uniform strain.", "The Debye temperature is that of a Debye spectrum with the same mean frequency, and can lie far from the usual one, which rests on the sound waves.", "The dispersion's lines are in the reciprocal axes of the conventional cell, and run from Γ up to the wave that doubles the primitive cell. A point with * is interpolated, which is least sure for the lowest branches, and can make a real mode imaginary. At ζ = 0 the longitudinal modes have their shift for that direction.", "Wavevectors q are in the reciprocal axes of the conventional cell. After ≡ comes the shortest equivalent one.", "The remaining notes are on the crystal's structure and ground state.", "The gap in r²SCAN is typically 20 to 30% too narrow, by our tests."], "structure": {"cell": {"a": 8.566, "b": 11.747, "c": 7.625, "beta": 112.7}, "sites": [["Cs", "4e", 0, 0.0763, 0.25], ["As", "4e", 0, 0.4311, 0.25], ["As", "8f", 0.1222, 0.3267, 0.9284], ["O", "8f", 0.1038, 0.3244, 0.68], ["O", "8f", 0.1131, 0.3417, 0.1707], ["O", "8f", 0.1403, 0.4896, 0.9272], ["O", "8f", 0.1504, 0.1734, 0.9702]], "relaxed_in": "r²SCAN", "starting_structure": "a measured one from the Crystallography Open Database"}, "values": {"has_imaginary_modes": false, "highest_frequency_cm-1": 895, "optical_frequencies_at_gamma_cm-1": [43, 49, 49, 53, 65, 68, 77, 133, 145, 146, 164, 175, 190, 196, 207, 212, 214, 218, 233, 238, 249, 271, 287, 299, 308, 312, 314, 325, 336, 345, 365, 374, 385, 398, 399, 404, 406, 416, 432, 462, 499, 512, 520, 527, 540, 558, 563, 568, 568, 586, 618, 621, 624, 656, 676, 688, 693, 725, 732, 743, 759, 790, 794, 798, 830, 854, 855, 870, 874], "highest_longitudinal_frequency_at_gamma_cm-1": 895, "frequencies_at_zone_boundary_cm-1": {"q = (1/2, 1/2, 1/2)": [31, 42, 46, 47, 47, 65, 68, 73, 106, 106, 120, 124, 146, 156, 171, 172, 191, 197, 217, 220, 224, 236, 250, 257, 259, 287, 291, 302, 304, 319, 330, 345, 352, 371, 375, 376, 389, 400, 415, 418, 429, 453, 482, 483, 505, 507, 534, 539, 564, 564, 568, 580, 596, 618, 621, 633, 672, 688, 697, 704, 723, 735, 743, 759, 794, 799, 824, 827, 848, 863, 873, 887], "q = (1, 0, 1/2) ≡ (0, 1, 1/2)": [39, 39, 46, 46, 59, 59, 71, 71, 116, 116, 127, 127, 151, 151, 168, 168, 190, 190, 217, 217, 238, 238, 256, 256, 270, 270, 291, 291, 305, 305, 336, 336, 361, 361, 381, 381, 393, 393, 418, 418, 443, 443, 480, 480, 500, 500, 535, 535, 564, 564, 596, 596, 607, 607, 635, 635, 677, 677, 686, 686, 727, 727, 753, 753, 800, 800, 824, 824, 858, 858, 879, 879], "q = (1/2, 1/2, 0)": [40, 43, 43, 47, 50, 60, 63, 77, 82, 119, 119, 133, 144, 151, 171, 172, 193, 198, 216, 221, 225, 230, 255, 258, 275, 280, 297, 298, 309, 315, 335, 338, 347, 357, 368, 388, 395, 407, 410, 414, 430, 431, 463, 496, 508, 521, 529, 542, 554, 560, 581, 599, 611, 615, 618, 620, 674, 680, 700, 701, 727, 727, 753, 753, 791, 794, 801, 836, 853, 864, 871, 888], "q = (1, 0, 0) ≡ (0, 1, 0)": [40, 41, 48, 49, 50, 57, 71, 96, 107, 116, 123, 124, 132, 159, 181, 182, 188, 197, 206, 214, 226, 230, 244, 262, 270, 284, 291, 301, 303, 324, 335, 349, 352, 353, 378, 386, 393, 395, 404, 410, 434, 459, 470, 498, 499, 518, 544, 547, 559, 561, 569, 589, 599, 623, 624, 652, 654, 678, 691, 703, 725, 732, 742, 760, 789, 798, 803, 843, 849, 862, 871, 891], "q = (0, 0, 1/2)": [42, 42, 47, 47, 63, 63, 67, 67, 101, 101, 119, 119, 134, 134, 176, 176, 191, 191, 221, 221, 233, 233, 256, 256, 278, 278, 288, 288, 317, 317, 341, 341, 361, 361, 374, 374, 398, 398, 415, 415, 432, 432, 484, 484, 524, 524, 530, 530, 561, 561, 580, 580, 617, 617, 636, 636, 674, 674, 686, 686, 727, 727, 753, 753, 794, 794, 837, 837, 858, 858, 871, 871]}, "dispersion_cm-1": {"(ζ, 0, 0)": {"ζ = 0": [0, 0, 0, 43, 49, 53, 54, 68, 70, 77, 136, 145, 146, 164, 175, 190, 195, 207, 214, 218, 225, 233, 240, 249, 271, 287, 299, 308, 312, 314, 325, 337, 345, 365, 374, 385, 398, 401, 404, 406, 416, 432, 462, 511, 512, 520, 527, 540, 558, 563, 568, 581, 603, 618, 621, 624, 669, 688, 693, 721, 725, 732, 743, 759, 790, 797, 798, 830, 854, 870, 874, 875], "ζ = 1/2*": [43, 44, 46, 46, 57, 66, 74, 79, 83, 89, 120, 130, 138, 163, 170, 183, 193, 204, 210, 216, 226, 229, 256, 262, 275, 281, 288, 300, 314, 314, 336, 337, 341, 364, 364, 392, 393, 403, 406, 413, 427, 434, 462, 505, 505, 518, 528, 542, 552, 563, 582, 598, 607, 616, 620, 621, 670, 680, 694, 712, 727, 727, 752, 753, 790, 796, 800, 835, 852, 866, 875, 880], "ζ = 1": [40, 41, 48, 49, 50, 57, 71, 96, 107, 116, 123, 124, 132, 159, 181, 182, 188, 197, 206, 214, 226, 230, 244, 262, 270, 284, 291, 301, 303, 324, 335, 349, 352, 353, 378, 386, 393, 395, 404, 410, 434, 459, 470, 498, 499, 518, 544, 547, 559, 561, 569, 589, 599, 623, 624, 652, 654, 678, 691, 703, 725, 732, 742, 760, 789, 798, 803, 843, 849, 862, 871, 891]}, "(0, ζ, 0)": {"ζ = 0": [0, 0, 0, 43, 49, 49, 60, 65, 68, 77, 133, 145, 155, 164, 175, 190, 196, 207, 212, 214, 218, 233, 238, 249, 272, 287, 308, 309, 312, 314, 325, 336, 345, 374, 385, 390, 398, 399, 404, 416, 428, 432, 462, 499, 513, 520, 540, 540, 558, 563, 568, 586, 594, 618, 621, 656, 676, 684, 693, 698, 725, 732, 744, 759, 790, 794, 798, 845, 854, 855, 870, 895], "ζ = 1/2*": [31, 40, 42, 46, 50, 55, 64, 74, 79, 85, 131, 148, 150, 163, 166, 177, 193, 199, 217, 220, 225, 226, 240, 258, 271, 287, 294, 298, 308, 322, 334, 345, 349, 367, 375, 386, 396, 396, 405, 413, 431, 449, 466, 498, 506, 519, 540, 546, 559, 563, 568, 588, 597, 618, 622, 654, 672, 677, 692, 698, 726, 732, 743, 760, 791, 794, 801, 844, 850, 860, 872, 893], "ζ = 1": [40, 41, 48, 49, 50, 57, 71, 96, 107, 116, 123, 124, 132, 159, 181, 182, 188, 197, 206, 214, 226, 230, 244, 262, 270, 284, 291, 301, 303, 324, 335, 349, 352, 353, 378, 386, 393, 395, 404, 410, 434, 459, 470, 498, 499, 518, 544, 547, 559, 561, 569, 589, 599, 623, 624, 652, 654, 678, 691, 703, 725, 732, 742, 760, 789, 798, 803, 843, 849, 862, 871, 891]}, "(0, 0, ζ)": {"ζ = 0": [0, 0, 0, 43, 49, 53, 53, 66, 68, 77, 133, 145, 146, 164, 175, 190, 195, 207, 212, 214, 222, 233, 240, 249, 271, 287, 299, 308, 312, 314, 325, 345, 358, 365, 374, 387, 398, 404, 406, 416, 422, 432, 462, 512, 520, 527, 540, 550, 558, 563, 568, 573, 618, 621, 624, 627, 668, 677, 688, 693, 725, 732, 743, 759, 790, 798, 830, 844, 854, 859, 870, 874], "ζ = 1/4*": [29, 33, 45, 45, 48, 54, 60, 69, 76, 91, 123, 125, 146, 162, 175, 185, 189, 200, 209, 217, 222, 239, 254, 262, 264, 283, 288, 297, 309, 324, 339, 340, 353, 370, 376, 382, 392, 397, 414, 422, 425, 431, 468, 503, 518, 530, 533, 540, 559, 562, 576, 576, 617, 619, 629, 633, 668, 680, 683, 692, 726, 730, 747, 758, 791, 797, 833, 842, 855, 859, 871, 874], "ζ = 1/2": [42, 42, 47, 47, 63, 63, 67, 67, 101, 101, 119, 119, 134, 134, 176, 176, 191, 191, 221, 221, 233, 233, 256, 256, 278, 278, 288, 288, 317, 317, 341, 341, 361, 361, 374, 374, 398, 398, 415, 415, 432, 432, 484, 484, 524, 524, 530, 530, 561, 561, 580, 580, 617, 617, 636, 636, 674, 674, 686, 686, 727, 727, 753, 753, 794, 794, 837, 837, 858, 858, 871, 871]}}, "density_of_states": {"bin_width_cm-1": 50, "percent_of_modes": [6, 7, 5, 7, 7, 7, 6, 7, 6, 3, 6, 6, 5, 5, 4, 4, 4, 5]}, "mean_frequency_cm-1": 416, "mean_frequency_by_element_cm-1": {"Cs": 52, "As": 318, "O": 498}, "debye_temperature_of_the_mean_frequency_K": 798, "widest_gap_cm-1": 29, "branch_groups": [{"branches": 62, "range_cm-1": [0, 735], "kinetic_energy_percent": {"O": 63, "As": 27}}, {"branches": 2, "range_cm-1": [742, 760], "kinetic_energy_percent": {"O": 93}}, {"branches": 8, "range_cm-1": [789, 895], "kinetic_energy_percent": {"O": 87, "As": 13}}], "zero_point_energy_meV_per_atom": 77.4, "vibrational_free_energy_meV_per_atom": {"50 K": 77, "100 K": 75, "200 K": 65, "298 K": 49, "600 K": -35, "1000 K": -199}, "vibrational_entropy_J_per_K_mol_atoms": {"50 K": 2.3, "100 K": 5.9, "200 K": 12.8, "298 K": 19.0, "600 K": 33.2, "1000 K": 45.1}, "isochoric_heat_capacity_J_per_K_mol_atoms": {"50 K": 3.4, "100 K": 7.1, "200 K": 13.4, "298 K": 17.5, "600 K": 22.4, "1000 K": 24.0}, "isochoric_specific_heat_at_298_K_J_per_g_K": 0.433, "mean_on_site_force_constant_N_per_m": {"Cs": 25, "As": 640, "O": 283}, "rms_displacement_along_one_axis_at_298_K_Å": {"Cs": 0.155, "As": 0.072, "O": 0.092}, "rms_displacement_along_one_axis_at_0_K_Å": {"Cs": 0.051, "As": 0.034, "O": 0.055}, "rms_displacement_by_axis_at_298_K_Å": {"Cs": {"a": 0.15, "b": 0.16, "c": 0.136}, "As": {"a": 0.075, "b": 0.071, "c": 0.07}, "O": {"a": 0.097, "b": 0.092, "c": 0.09}}}, "ground_state": {"method": "r²SCAN", "program": "dft", "energy_above_hull_meV_per_atom": 0, "magnetic_order": "none"}, "notes_on_the_results": {"notes": ["The zone's boundary is listed only where a wave doubles the cell. The softest mode there has 52% of its kinetic energy on Cs, 28% on As and 21% on O."]}, "run_times": {"this_property": ["r²SCAN single point, 168 runs: from 10 s (24 atoms, 4×4×4 k-mesh) to 53 s (48 atoms, 32 k-points) on 16 vCPUs (AMD EPYC), summing to 62 min.", "r²SCAN DFPT permittivity and Born charges with their ground state (24 atoms, 30 k-points, further k-points of its own for the field's response): 96 s on 4 vCPUs (Intel Xeon Platinum 8488C).", "phonopy, phonon spectrum and thermal properties from given force constants (24 atoms): 6 s on 4 vCPUs (AMD EPYC).", "phonopy, phonon density of states from given force constants (24 atoms): 3 s on 4 vCPUs (AMD EPYC).", "phonopy, phonon dispersion from given force constants (24 atoms): 2 s on 4 vCPUs (AMD EPYC).", "Together these used 17 vCPU-hours."]}}